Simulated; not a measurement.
{"material": "amorphous Si₅₈Nb₃₀Zr₇Ti₅ oxide", "family": "optical oxide films and glasses", "design": {"base": "Si", "second": "Zr", "second_percent": 7, "third": "Ti", "third_percent": 5, "fourth": "Nb", "fourth_percent": 30}, "nominal_atomic_percent": {"Nb": 9.52, "O": 68.25, "Si": 18.41, "Ti": 1.59, "Zr": 2.22}, "method": "One cell of this glass, which learned potentials quenched from the melt and DFT then relaxed. One cell's values scatter about the glass's. Springs kept the hot anions from pairing. So fast a quench leaves more disorder than a real glass has, and the composition may really crystallise or unmix. VASP then calculated the cells in r²SCAN+rVV10 at one k-point, without spin. A learned potential proposes how the ions follow a strain or a field, and directions in which it slides are pinned. That can leave one cell's modulus a fifth too high. The moduli are Voigt's averages, an upper bound. Neighbours are counted within 1.32 times the cation's usual distance to its three nearest anions, and their means are over the cations. The mean bond length averages each kind of bond's median. The formation energy is from the elements' crystals and molecules, with no correction. The electrons' responses are plain r²SCAN's. The spectrum is of independent electrons on a finer mesh, with the empty bands raised by HSE06's shift. Tauc's line is fitted where α is 30,000 to 200,000 per cm, and no gap is given where it ends well below the cells' lowest transitions. The index is at 633 nm, from ε∞ in a finite field, with that spectrum's dispersion.", "check_against_measurements": {"summary": "Against measurements on dense films and bulk glasses of oxides and oxynitrides, this method's mean error, and its root-mean-square error in a change, were: density 1% low and 5% (45 cases); Young's modulus 18% low and 21% (29 cases); index 1% high and 3% (34 cases); dielectric constant κ 3% low and 37% (76 cases); Tauc gap 13% low and 23% (31 cases, and 1 with no value). Over amorphous materials of all sorts, they were 1% high and 2% for 50 bond lengths, and 1% high and 13% for 53 coordination numbers. No formation energy or thermal conductivity was compared.", "properties": {"density": {"bar": "met", "least_change_taken_as_resolved": "12%"}, "Young's modulus": {"bar": "missed, with an error in a change of 21% (23% among films), against a bar of 11% and 64% for predicting no change", "least_change_taken_as_resolved": "26%"}, "refractive index": {"bar": "missed, with an error in a change of 4.1% among films, against a bar of 3.5% and 19% for predicting no change", "least_change_taken_as_resolved": "7%"}, "dielectric constant κ": {"bar": "missed, with an error in a change of 37% (45% among films), against a bar of 15% and 90% for predicting no change", "least_change_taken_as_resolved": "57%"}, "Tauc gap": {"bar": "missed, with an error in a change of 23%, against a bar of 9% and 39% for predicting no change", "least_change_taken_as_resolved": "26%"}, "mean bond length": {"bar": "missed, with an error in a change of 2.7% among films, against a bar of 2% and 22% for predicting no change", "least_change_taken_as_resolved": "4%"}, "mean coordination number": {"bar": "missed, with an error in a change of 13% (15% among films), against a bar of 10% and 69% for predicting no change", "least_change_taken_as_resolved": "17%"}}}, "atoms_in_the_cell": {"Nb": 8, "O": 66, "Si": 18, "Ti": 2, "Zr": 3}, "density_g_per_cm3": 3.144, "mean_coordination": 4.581, "mean_bond_length_angstrom": 1.771, "formation_energy_ev_per_atom": -2.991, "static_dielectric_constant": 7.898, "refractive_index": 1.745, "tauc_gap_ev": 4.641, "electronic_dielectric_constant": 2.955, "hse06_gap_between_levels_at_gamma_ev": 4.615, "failures": ["It gave no elastic constants. They came out unstable, which this method's noise can cause."], "structure_from_the_learned_potential": {"cubic_cell_side_angstrom": 11.268, "positions_angstrom": {"Nb": [[6.016, 10.057, 5.056], [6.195, 6.658, 1.677], [0.039, 6.115, 0.798], [2.543, 2.083, 0.295], [2.403, 4.104, 3.428], [8.973, 2.579, 8.135], [6.028, 2.04, 8.959], [10.425, 0.069, 9.679]], "O": [[8.659, 6.902, 8.169], [0.96, 10.954, 9.278], [8.318, 6.478, 5.374], [9.289, 9.354, 1.495], [1.49, 8.991, 5.629], [11.103, 3.015, 3.888], [9.132, 4.429, 3.85], [10.783, 2.238, 8.863], [3.366, 7.435, 6.84], [1.402, 11.248, 4.344], [0.877, 1.978, 5.966], [7.372, 1.608, 7.394], [3.739, 0.636, 11.223], [7.448, 11.183, 4.649], [9.876, 5.445, 1.761], [1.268, 8.44, 8.212], [7.401, 8.847, 10.115], [6.23, 8.27, 5.106], [5.091, 3.155, 10.155], [3.024, 9.505, 1.76], [5.813, 6.025, 6.82], [7.306, 5.354, 9.762], [3.084, 0.72, 6.196], [2.765, 2.256, 4.034], [5.147, 10.513, 6.629], [5.454, 5.115, 0.973], [0.534, 9.926, 1.064], [4.532, 1.07, 8.345], [9.993, 1.008, 11.239], [5.147, 8.089, 2.325], [0.987, 1.482, 1.132], [1.379, 4.569, 7.967], [5.475, 10.497, 1.256], [3.73, 5.17, 3.304], [0.83, 6.62, 6.436], [5.644, 7.966, 8.288], [4.706, 10.267, 3.703], [7.892, 2.649, 9.584], [5.417, 7.247, 10.873], [10.509, 10.53, 5.752], [11.098, 9.312, 3.527], [4.111, 5.857, 8.876], [1.396, 7.436, 1.24], [10.232, 7.22, 11.022], [6.27, 0.695, 10.357], [7.844, 9.602, 6.698], [10.302, 0.334, 2.465], [7.965, 4.422, 7.433], [3.108, 10.153, 8.17], [9.825, 4.498, 8.981], [0.726, 4.836, 2.534], [2.236, 9.044, 10.55], [10.06, 2.957, 1.662], [9.296, 0.436, 8.229], [7.751, 7.24, 0.903], [2.976, 3.365, 1.463], [4.926, 9.754, 10.103], [6.832, 4.269, 5.153], [5.545, 3.531, 7.597], [1.975, 4.598, 5.273], [10.819, 4.277, 6.209], [9.524, 2.091, 6.056], [0.595, 4.894, 10.818], [9.85, 9.7, 10.072], [1.893, 2.771, 9.991], [6.997, 5.927, 3.182]], "Si": [[1.766, 7.879, 6.77], [2.054, 1.269, 5.089], [5.133, 11.061, 11.041], [4.557, 9.587, 2.239], [0.979, 5.02, 6.449], [10.854, 2.823, 5.463], [10.594, 10.026, 2.162], [1.813, 8.954, 0.846], [8.515, 5.413, 8.699], [6.443, 4.456, 6.694], [10.381, 4.135, 2.79], [4.586, 6.797, 7.695], [0.483, 10.012, 4.851], [3.909, 11.267, 7.342], [1.898, 9.638, 9.092], [5.863, 8.454, 9.898], [10.63, 1.498, 1.387], [7.883, 5.282, 4.372]], "Ti": [[0.48, 3.815, 9.302], [8.841, 8.44, 11.238]], "Zr": [[7.495, 7.674, 6.704], [8.758, 0.061, 6.204], [5.416, 5.137, 10.252]]}}, "structure_relaxed_by_dft": {"cubic_cell_side_angstrom": 11.22, "positions_angstrom": {"Nb": [[6.032, 10.01, 5.016], [6.035, 6.465, 1.677], [0.024, 6.055, 0.825], [2.609, 2.087, 0.21], [2.454, 4.157, 3.352], [8.975, 2.632, 8.165], [6.058, 1.968, 9.059], [10.319, 11.212, 9.668]], "O": [[8.679, 6.934, 8.086], [0.909, 10.894, 9.253], [8.223, 6.327, 5.32], [9.2, 9.299, 1.562], [1.498, 9.086, 5.627], [11.054, 2.976, 3.871], [9.0, 4.249, 3.827], [10.779, 2.259, 8.858], [3.368, 7.467, 6.731], [1.405, 0.09, 4.302], [0.931, 2.058, 5.977], [7.316, 1.712, 7.402], [3.743, 0.571, 11.188], [7.385, 0.027, 4.625], [9.822, 5.479, 1.881], [1.287, 8.4, 8.181], [7.352, 8.728, 10.11], [6.278, 8.216, 4.976], [5.006, 3.004, 10.239], [2.944, 9.474, 1.798], [5.797, 6.012, 6.75], [7.312, 5.398, 9.714], [3.133, 0.769, 6.154], [2.819, 2.341, 4.032], [5.114, 10.381, 6.583], [5.445, 4.939, 0.831], [0.475, 9.877, 1.017], [4.621, 1.058, 8.273], [9.841, 0.977, 11.181], [4.976, 7.912, 2.306], [0.973, 1.495, 0.921], [1.399, 4.648, 7.885], [5.453, 10.307, 1.272], [3.765, 5.252, 3.13], [0.815, 6.684, 6.32], [5.642, 7.926, 8.22], [4.677, 10.159, 3.706], [7.911, 2.65, 9.637], [5.333, 7.11, 10.784], [10.449, 10.598, 5.703], [11.075, 9.318, 3.519], [4.035, 5.864, 8.77], [1.344, 7.399, 1.23], [10.091, 7.093, 10.999], [6.301, 0.592, 10.387], [7.787, 9.59, 6.599], [10.296, 0.374, 2.431], [8.002, 4.444, 7.423], [3.087, 10.17, 8.155], [9.841, 4.521, 8.953], [0.736, 4.799, 2.514], [2.242, 9.013, 10.517], [10.052, 2.975, 1.605], [9.221, 0.458, 8.22], [7.605, 7.171, 1.014], [2.956, 3.327, 1.448], [4.893, 9.651, 10.048], [6.742, 4.103, 5.237], [5.616, 3.719, 7.925], [2.013, 4.682, 5.188], [10.788, 4.341, 6.125], [9.51, 2.143, 6.103], [0.608, 4.825, 10.804], [9.76, 9.582, 10.071], [2.037, 2.822, 9.841], [6.817, 5.686, 3.177]], "Si": [[1.768, 7.917, 6.705], [2.092, 1.348, 5.071], [5.117, 10.919, 11.031], [4.487, 9.444, 2.259], [0.998, 5.086, 6.363], [10.831, 2.852, 5.457], [10.524, 10.002, 2.153], [1.771, 8.919, 0.843], [8.545, 5.464, 8.68], [6.45, 4.447, 6.774], [10.31, 4.095, 2.796], [4.557, 6.8, 7.605], [0.488, 10.076, 4.821], [3.927, 11.219, 7.292], [1.89, 9.612, 9.066], [5.819, 8.34, 9.854], [10.591, 1.507, 1.307], [7.753, 5.104, 4.358]], "Ti": [[0.566, 3.818, 9.238], [8.728, 8.321, 0.072]], "Zr": [[7.482, 7.63, 6.61], [8.685, 0.142, 6.185], [5.384, 5.019, 10.046]]}}, "run_times": ["melt and quench on the learned potential PET-MAD-S 1.6, 6 runs (97 to 104 atoms): 5,026 to 5,818 s each on 4 vCPUs (AMD EPYC).", "r²SCAN+rVV10 relaxation in VASP, 6 runs (97 to 104 atoms): 557 to 1,941 s each on 16 vCPUs (AMD EPYC, Intel Xeon).", "r²SCAN response to a field in VASP, 4 runs (97 to 104 atoms): 1,864 to 3,602 s each on 16 vCPUs (AMD EPYC, Intel Xeon).", "r²SCAN response to a field in VASP (again, by damped steps, as the Born charges had missed their sum rule), 2 runs (101 to 104 atoms): 4,448 to 4,746 s each on 16 vCPUs (AMD EPYC).", "r²SCAN+rVV10 force constants in VASP, 4 runs (97 to 104 atoms): 477 to 932 s each on 16 vCPUs (AMD EPYC, Intel Xeon).", "r²SCAN+rVV10 elastic constants in VASP, 5 runs (101 to 104 atoms): 850 to 1,413 s each on 16 vCPUs (AMD EPYC, Intel Xeon).", "HSE06 levels in VASP, 4 runs (97 to 104 atoms): 177 to 315 s each on 16 vCPUs (AMD EPYC, Intel Xeon).", "r²SCAN optical spectrum in VASP, 4 runs (97 to 104 atoms): 668 to 1,045 s each on 16 vCPUs (AMD EPYC).", "r²SCAN+rVV10 elastic constants in VASP, with no result: 825 s on 16 vCPUs (Intel Xeon)."]}